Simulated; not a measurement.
{"fragment": "Al(CH3)", "formula": "AlCH3", "covered_by": "Al*, 10 in the cell, or 9.8 a nm²", "face": "IrAl(110)", "about": "Part of a network of reactions for the thermal atomic layer deposition of IrAl on itself. The slab was cut from the crystal at rev-vdW-DF2's lattice (a = 3.006 Å), and is 6.5 Å thick, with its lowest 50% of atoms held and Al and Ir outermost. In rev-vdW-DF2 it had the lowest surface energy, by only 1 to 3%, of 8 endings of 5 low-index faces that aren't polar, each in its smallest cell, at chemical potentials midway between those of the film's equilibria with its two neighbouring solids. In rev-vdW-DF2's tests of this slab with Cl, CO and an adatom, a finer k-mesh than the energies' moved an energy of adsorption by up to 0.04 eV (2.2%), a wider cell (where the site was the same) by 0.02 eV (1.0%), and more held layers by 0.08 eV (4.1%), where the percentages are of those energies' mean size.", "method": "Plane-wave PAW DFT in our DFT code. rev-vdW-DF2 made the structures and vibrations, from starts that learned potentials proposed, and r²SCAN+rVV10, optB88-vdW and RPBE are single points on those structures. optB88-vdW is close kin to rev-vdW-DF2, so their agreement shows little. RPBE has no dispersion, so it binds large fragments too weakly, to the slab and to each other. A star marks what is adsorbed. Energies are electronic, with no zero-point energy unless they say so. PET-MAD ran with D3 dispersion. The slab is Al32Ir32, with its lowest 32 atoms held, in a cell of 1.02 nm² by 25 Å, with a dipole correction. Its k-mesh is 2×2 shifted for structures and 3×3 for energies, which are extrapolated from a Gaussian smearing of 0.2 eV. Each energy had a search for lower electronic states. rev-vdW-DF2's also tested for a magnet, and the other methods have spin only where it found one. In a bond or a structure the slab's atoms are marked (s) and the layer's (l), and z is from the slab's highest atom under the layer alone. Atoms count as bonded within 1.22 times the sum of their covalent radii plus 0.1 Å, and hollows of different stacking aren't told apart. Wavenumbers are with the slab held still, so by the reduced mass the stretch of a bond to one of its atoms is too low, by up to about half where that atom is much the lighter. The layer is held still too, so the stretch of a heavy atom's bond to one of its light atoms can be several times too low. The layer serves as the surface. Its atoms stay near their places in the lowest arrangement found in which all touch the slab, and none of the slab's moves by over about 1.8 Å. Each energy is taken against that layer alone. Whatever the equation names is added to the whole layer. Whether such a layer would form, or last at a process's temperature, isn't tested here.", "the_layer_alone_in_rev-vdW-DF2": {"copies_by_their_bonds": {"Al to 2 Al and 1 Ir": 4, "Al to 1 Al and 2 Ir": 4, "Al to 2 Al and 2 Ir": 2}, "contacts_of_bonding_length_between_copies": {"Al–Al": 20}}, "known_errors": ["Against 9 binding energies of H, O and small molecules on Ru, Rh and Ir, derived from measurements, the mean absolute error was 0.33 eV (29% of the mean size) in rev-vdW-DF2, 0.49 (43%) in r²SCAN+rVV10, 0.33 (29%) in optB88-vdW and 0.29 (25%) in RPBE. In rev-vdW-DF2, all of them were too strong. RPBE's error is mostly that of NH₃ and two alkanes, which it binds too weakly or not at all. In rev-vdW-DF2, 7 differences between them of over 0.2 eV (0.61 on average) were 25% off, and 100% had the right sign. So rev-vdW-DF2 missed our pass mark (0.2 eV and 25%, with differences under 50% off and 85% right in sign). Trends between faces are barely tested. No measured case had a halogen, a precursor or a large ligand, or was on Mo or a compound.", "In all 26 whole reactions that were checked against tabulated enthalpies (of metal halides, carbonyls and RuO₄), all four methods put the way from the gaseous precursor to the film too far uphill, by a mean 1.6 to 1.9 eV a molecule (47% to 57% of the mean size). Their spread doesn't show this error, and how it's shared among the steps is unknown.", "That check is of clean faces. Among spectators only two values were checked, water's binding among O on Ru and CO's barrier to burning among O on Rh (with 0.44 of a layer, against the measured 0.5), and the mean absolute error was 0.18 eV (20% of the mean size) in rev-vdW-DF2, 0.33 (37%) in r²SCAN+rVV10, 0.18 (21%) in optB88-vdW and 0.27 (30%) in RPBE. These are too few for a pass.", "A lower arrangement may exist. A fragment that is no step's reactant has seldom had such a start.", "Of 161 random states and tops on covered faces, a search twice as long from another seed found one lower by over 0.1 eV for 29 (18%), by 1.12 eV at most, and only a higher one for 25. It found one for 1 of the 2 that had none.", "In 14 random cases with no spin in the narrower cells, VASP's r²SCAN+rVV10 gave the saddles' heights over their two ends within 0.008 eV of this program's on average (1.0% of their mean size), and 0.04 eV at worst."], "search": "The learned potential PET-MAD relaxed 40 starts, and then 16 changes to the lowest. Another learned potential relaxed the lowest again, with more starts. DFT relaxed 3 of the proposed structures.", "reaction": "Al(solid) + CH4(g) → Al(CH3)* + 0.5 H2(g)", "its_energy_eV": {"covered": {"rev-vdW-DF2": -0.35, "r²SCAN+rVV10": -0.46, "optB88-vdW": -0.38, "RPBE": 0.03, "range": "0.49 eV, 161% of their mean size (0.11 eV without RPBE)", "signs": "too near zero to tell"}, "clean": {"rev-vdW-DF2": -1.29, "r²SCAN+rVV10": -1.43, "optB88-vdW": -1.36, "RPBE": -1.0}}, "rise_from_the_clean_face_eV": {"rev-vdW-DF2": 0.94, "r²SCAN+rVV10": 0.96, "optB88-vdW": 0.98, "RPBE": 1.02, "range": "0.08 eV, 8% of their mean size (0.04 eV without RPBE)", "signs": "agree"}, "in_rev-vdW-DF2": {"bonded": "Al to 4 Al and 2 Ir", "bonded_on_the_clean_face": "Al to 2 Al and 2 Ir", "bonds_to_the_slab_Å": {"Al1–Ir(s)": [2.46, 2.6], "Al1–Al(l)": [2.69, 3.05], "Al1–Al(s)": [2.99, 3.02]}, "own_bonds_Å": {"Al1–C2": 1.98, "C2–H3": 1.11, "C2–H4": 1.1, "C2–H5": 1.1}, "bader_charge_e": 1.13, "bader_charges_e": {"Al1": 1.87, "C2": -0.73, "H3": -0.01, "H4": 0.01, "H5": -0.0}, "work_function_eV": {"the_layer_alone": 4.29, "with_it": 4.26}, "wavenumbers_cm-1": "67 94 124 137 212 258 606 623 643 1165 1376 1389 2896 2977 3004", "structure_Å": "Al1 0.00 0.00 2.04; C2 0.74 -0.42 3.82; H3 1.82 -0.65 3.72; H4 0.66 0.43 4.51; H5 0.25 -1.29 4.29; Al(s) 1.62 -1.36 -0.08; Al(s) -1.80 1.10 -0.13; Ir(s) 0.81 1.13 0.00; Ir(s) -1.01 -1.39 0.09; Al(l) -2.59 -0.67 2.30; Al(l) 1.99 2.30 1.92"}, "doubts": ["Some of these results are doubtful; see the notes after them."], "notes_on_the_results": {"doubts": ["In rev-vdW-DF2 1 of 3 starts of Al(CH3)* didn't stay as they were. The lowest of those became Al* + CH3*, 0.02 eV below the given state, which may be short-lived."]}, "run_times": ["a search for a fragment's layers with the learned potential PET-MAD (84 atoms): 885 s on 16 vCPUs (AMD EPYC).", "anneals by molecular dynamics, and relaxations with a learned potential, and not DFT (74 atoms): 103 s on one shared H100.", "relaxations with a learned potential, and not DFT, 2 runs (74 to 79 atoms): 1 to 17 s each on one shared H100.", "rev-vdW-DF2 relaxation of a slab in our DFT code, 8 runs (74 to 79 atoms): 35 to 164 s each on 16 vCPUs (AMD EPYC, Intel Xeon).", "rev-vdW-DF2 single point on a slab in our DFT code, with a search for lower electronic states, 4 runs (74 to 79 atoms): 15 to 542 s each on 16 vCPUs (AMD EPYC, Intel Xeon).", "a search for a fragment's poses with the learned potential PET-MAD (79 atoms): 130 s on 16 vCPUs (AMD EPYC).", "r²SCAN+rVV10 single point on a slab in our DFT code, with a search for lower electronic states, 2 runs (74 to 79 atoms): 99 to 291 s each on 16 vCPUs (AMD EPYC, Intel Xeon).", "optB88-vdW single point on a slab in our DFT code, with a search for lower electronic states, 2 runs (74 to 79 atoms): 69 to 77 s each on 16 vCPUs (Intel Xeon).", "RPBE single point on a slab in our DFT code, with a search for lower electronic states, 2 runs (74 to 79 atoms): 59 to 62 s each on 16 vCPUs (Intel Xeon).", "rev-vdW-DF2 force constants of an adsorbate by finite differences in our DFT code (79 atoms): 930 s on 16 vCPUs (Intel Xeon)."]}